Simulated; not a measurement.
{"formula": "NbWNi14", "space_group": "P4/mmm", "property": "plasma frequency and Fermi velocity", "method": {"name": "r²SCAN", "program": "The DFT code and BoltzTraP2 26.3.1", "known_error": "In our tests on 28 metals, its plasma frequencies missed the measured ones by 13% in the median and were mostly too high, most of all in the magnets Fe and FeSn, at 1.7 and 2.6 times the measured."}, "notes": ["BoltzTraP2 interpolated the bands from 280 irreducible k-points. The sums over the Fermi surface are at 300 K, without spin–orbit coupling. The plasma frequency is Drude's, unscreened. All electrons are taken to have one mean free path λ, which isn't calculated. Correlations that make electrons heavier are left out.", "These are the figures of the magnetic order that is given, and can change much with that order.", "The remaining notes are on the crystal's structure and ground state.", "r²SCAN can give a metal moments that are too large, or that the real one lacks, and can choose the wrong order."], "values": {"plasma_frequency_eV": 2.39, "rms_fermi_velocity_1e5_m_per_s": 1.6, "resistivity_times_mean_free_path_1e-16_ohm_m2": 18.6, "lowest_plasma_frequency_eV": 1.81, "highest_plasma_frequency_eV": 2.64, "resistivity_times_mean_free_path_along_best_axis_1e-16_ohm_m2": 16.5, "resistivity_times_mean_free_path_along_worst_axis_1e-16_ohm_m2": 25.2, "spin_polarisation_of_current_percent": 15}, "structure": {"cell": {"a": 5.06, "c": 6.979}, "sites": [["Nb", "1a", 0, 0, 0], ["W", "1c", 0.5, 0.5, 0], ["Ni", "1b", 0, 0, 0.5], ["Ni", "1d", 0.5, 0.5, 0.5], ["Ni", "2e", 0, 0.5, 0.5], ["Ni", "2f", 0, 0.5, 0], ["Ni", "8r", 0.2522, 0.2522, 0.2556]], "relaxed_in": "r²SCAN", "starting_structure": "a calculated one from the Alexandria database"}, "ground_state": {"method": "r²SCAN", "program": "dft", "energy_above_hull_meV_per_atom": 37, "magnetic_order": "ferromagnetic"}, "notes_on_the_results": {"notes": ["The plasma frequency is 2.64 eV in the ab plane and 1.81 along c, with a root mean square of 2.39.", "The resistivity times λ is 16.5 × 10⁻¹⁶ Ω m² in the ab plane and 25.2 along c, with a harmonic mean of 18.6.", "The mean plasma frequency is 1.81 eV for the majority spin and 1.57 eV for the minority spin, which add in squares. In these sums the two spins have 0.08 and 0.88 states per eV and atom, with root-mean-square velocities of 4.16 and 1.09 × 10⁵ m/s. With one relaxation time, the current's spin polarisation is 15%, in favour of the majority spin."]}, "run_times": {"this_property": ["r²SCAN single point with band energies, 7 runs (16 atoms, 1,176 k-points, spin-polarised): from 44 s to 89 s (both of those: bands at 160 k-points) on 16 vCPUs, summing to 6.8 min.", "BoltzTraP2, band interpolation and Boltzmann transport, 3 runs (16 atoms): from 6 s (26 bands, 50 irreducible k-points) to 8 s (27 bands, 280 irreducible k-points) on 4 vCPUs, summing to 21 s.", "Together these used 1.8 vCPU-hours."]}}